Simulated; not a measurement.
{"material": "amorphous Si₆₁B₃₉ oxynitride with 32% N", "nominal_atomic_percent": {"B": 15.26, "N": 19.48, "O": 41.4, "Si": 23.87}, "how_its_cells_were_made": "The learned potential PET-MAD-S 1.6 cooled 6 melts of about 98 atoms (starting temperature 3800 to 4500 K) at 110 to 120 K/ps, with its pressure corrected to DFT's, to 45% of their starting temperature, and then to 300 K in a few ps. VASP, in r²SCAN+rVV10 without spin, then relaxed each glass's atoms and volume at 0 K. Springs kept the hot anions from pairing. So fast a quench leaves more disorder than a real glass has, and the composition may really crystallise or unmix.", "caution": "Some of these results are doubtful; see the notes after them.", "cell": "Number 1 of 6. One cell's values scatter about the glass's.", "atoms_in_the_cell": {"B": 15, "N": 19, "O": 40, "Si": 23}, "structure": {"method": "A learned potential's quench, last relaxed in r²SCAN+rVV10 by our DFT code.", "cubic_cell_side_angstrom": 10.76, "positions_angstrom": {"B": [[1.99, 10.42, 1.73], [8.24, 1.92, 2.28], [3.71, 4.57, 2.54], [1.02, 0.59, 8.13], [0.67, 2.48, 3.26], [2.97, 4.3, 4.87], [4.35, 10.56, 2.02], [2.56, 2.09, 5.24], [3.75, 0.21, 10.43], [8.72, 1.4, 10.53], [7.87, 8.34, 0.46], [3.67, 10.59, 6.17], [10.39, 0.89, 6.48], [4.79, 8.35, 6.96], [3.13, 0.17, 3.93]], "N": [[1.96, 10.41, 3.23], [5.49, 9.84, 1.66], [1.96, 3.53, 8.94], [9.09, 0.74, 6.99], [6.7, 8.5, 10.34], [4.08, 9.53, 6.74], [3.11, 0.74, 5.32], [8.85, 7.2, 0.68], [0.44, 3.76, 2.71], [8.18, 2.12, 9.4], [9.7, 3.7, 7.82], [1.03, 10.38, 8.99], [3.26, 10.67, 1.09], [0.73, 1.61, 7.24], [2.86, 5.55, 1.88], [7.26, 10.42, 8.15], [4.76, 10.12, 9.85], [0.82, 4.59, 6.62], [1.44, 2.06, 4.37]], "O": [[5.03, 4.28, 2.17], [9.43, 4.33, 4.98], [9.76, 5.63, 2.71], [5.88, 4.81, 6.22], [2.97, 5.78, 7.77], [0.63, 1.75, 10.49], [6.75, 9.27, 3.83], [2.22, 3.35, 0.85], [8.49, 3.05, 3.04], [8.86, 7.82, 3.55], [9.4, 0.19, 10.38], [3.28, 1.42, 9.95], [10.6, 1.35, 2.93], [4.65, 3.75, 8.29], [9.63, 8.77, 7.86], [4.62, 7.25, 6.16], [10.76, 0.06, 5.41], [5.72, 8.25, 7.96], [9.39, 6.3, 6.8], [10.43, 6.72, 9.18], [7.37, 5.84, 2.59], [0.83, 10.2, 1.02], [7.2, 4.52, 8.48], [3.05, 3.25, 5.79], [8.39, 9.21, 5.75], [5.18, 6.02, 3.98], [7.1, 7.02, 5.35], [0.5, 5.57, 0.56], [5.3, 6.6, 1.34], [3.26, 3.88, 3.61], [6.68, 2.34, 7.2], [3.74, 7.94, 0.23], [2.68, 5.6, 5.17], [1.01, 7.26, 6.87], [9.06, 4.68, 10.3], [8.02, 9.26, 1.49], [7.52, 0.83, 2.75], [3.78, 5.37, 10.14], [8.58, 2.0, 0.97], [4.3, 0.31, 3.3]], "Si": [[0.69, 3.32, 7.76], [0.73, 0.52, 4.05], [8.69, 6.75, 2.35], [6.99, 10.07, 2.45], [5.8, 5.66, 2.54], [9.89, 4.78, 6.47], [9.64, 4.17, 3.36], [1.39, 4.62, 1.53], [1.89, 5.9, 6.58], [5.69, 6.25, 5.5], [9.88, 6.07, 10.56], [3.81, 6.37, 0.66], [8.53, 3.78, 9.07], [0.28, 0.14, 10.41], [7.76, 8.29, 4.64], [6.13, 9.46, 8.97], [6.07, 3.84, 7.53], [10.32, 7.32, 7.68], [5.13, 8.88, 0.3], [8.6, 9.85, 7.19], [2.07, 2.46, 10.28], [3.35, 4.6, 8.78], [7.75, 1.32, 7.94]]}}, "density": {"method": "The volume that VASP's r²SCAN+rVV10 gave after the learned potential's quench.", "known_error": "It was 4% from the measured density (root mean square) in 45 oxide glasses and dense films.", "g_per_cm3": 2.28}, "thermal_conductivity": {"method": "Calculated by the harmonic theory of Allen and Feldman, in r²SCAN+rVV10 without spin, by our plane-wave PAW DFT code. That relaxed the cell's atoms again at its volume, to 0.003 eV/Å, and found its force constants by perturbation theory, at 500 eV and Γ. They were interpolated to 4×4×4 wavevectors, with the long-ranged forces of the Born charges. A mode's diffusivity sums its couplings to the others by the heat flux, and we gave that sum's delta function a Gaussian's standard deviation of 1.9 meV, which is four spacings of the lower half of the modes. The modes have Bose–Einstein statistics, and the structure is frozen at every temperature. Anharmonicity, the long free paths of sound waves, any electrons' heat and a film's interfaces are left out.", "known_error": "It usually reads low, and it failed its check on films. For about 55 bulk oxide glasses at room temperature, it gave a median 0.8 of the measured value, and 0.65 to 1.1 for eight in ten. About a quarter of those were measured as diffusivities, which we multiplied by our own heat capacities. For 19 oxide and nitride films the median was 0.8 too, but that range was 0.5 to 1.6, and it predicted the changes between one laboratory's films no better than assuming none. In–Zn and In–Ga–Zn oxides read 0.45 to 0.75, and no oxide of Hf or Zr could be checked. Other temperatures are nearly unchecked, and the cold values can be much lower still, as Si₃N₄'s was at 100 K.", "at_300_k_w_per_m_k": 0.869, "along_x_y_and_z_at_300_k_w_per_m_k": [0.754, 0.847, 1.0], "by_temperature_w_per_m_k": {"100 K": 0.376, "150 K": 0.552, "200 K": 0.686, "250 K": 0.788, "300 K": 0.869, "400 K": 0.983, "500 K": 1.06, "600 K": 1.11}}, "dielectric_response": {"method": "Perturbation theory in r²SCAN+rVV10 by our DFT code, on a shifted 2×2×2 mesh, with the ions' part from the harmonic modes at Γ. One soft mode can dominate that part in a cell.", "known_error": "These weren't themselves checked against measurements. In 356 oxide cells both constants were a median 2% above those of a method in VASP, whose static constant erred by about 25% against measured oxides. That one was 1.6 to 1.8 times too high for five of nine films with much La or Zr, and only 0.4 to 0.6 of the four highest measured constants, those of Nb₂O₅, SrTa₂O₆, LaLuO₃ and a bismuth borate.", "electronic_dielectric_constant": 2.61, "static_dielectric_constant": 4.62, "mean_born_charges_e": {"B": 2.06, "N": -1.96, "O": -1.7, "Si": 3.24}}, "notes_on_the_results": {"caution": ["In this cell, as last relaxed in r²SCAN+rVV10 by our DFT code, boron has only two neighbours within 2 Å at 2 of 15 sites. The learned potential's fast quench often leaves such atoms, which a real glass needn't have. In r²SCAN+rVV10, cells with them typically have a harmonic mode at 1,800 to 2,100 cm⁻¹, which cells without them lack."]}, "run_times": ["r²SCAN+rVV10 relaxation, perturbation theory with a field and Allen–Feldman sums in our DFT code (97 atoms): 377 s on 16 vCPUs (AMD EPYC)."]}